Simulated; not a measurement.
{"formula": "YScPTe", "space_group": "R3m", "property": "electric field gradients and quadrupole couplings", "method": {"name": "r²SCAN", "program": "dft", "known_error": "In our tests on 74 crystals, 83 quadrupole couplings of various elements lay typically 10% from the measured ones, and within 25% four times in five, though small ones can be far off."}, "notes": ["The gradients are for atoms at rest. Vzz is the tensor's principal value of largest size. A coupling is the size of eQVzz/h, for the isotope's tabulated quadrupole moment Q (Stone, IAEA, INDC(NDS)-0833, 2021).", "Spin–orbit coupling is left out, which can move the gradients at and beside Te. In our tests it moved some heavy elements' by next to nothing, and Bi's in Bi₂Se₃ by over half."], "caution": "Some of these results are doubtful; see the notes after them.", "values": {"sites": {"Y": {"Vzz_1e21_V_per_m2": -1.46, "asymmetry": 0.0}, "Sc": {"Vzz_1e21_V_per_m2": 0.23, "asymmetry": 0.0, "Vzz_axis": "along c", "isotope": "45Sc", "quadrupole_coupling_size_MHz": 1.24, "highest_NQR_line_MHz": 0.266}, "P": {"Vzz_1e21_V_per_m2": 0.05, "asymmetry": 0.0}, "Te": {"Vzz_1e21_V_per_m2": 5.04, "asymmetry": 0.0}}}, "structure": {"cell": {"a": 3.975, "c": 20.98}, "sites": [["Y", "3a", 0, 0, 0], ["Sc", "3a", 0, 0, 0.1946], ["P", "3a", 0, 0, 0.59], ["Te", "3a", 0, 0, 0.7689]], "relaxed_in": "r²SCAN", "starting_structure": "a calculated one from the Alexandria database"}, "ground_state": {"method": "r²SCAN", "program": "dft", "energy_above_hull_meV_per_atom": 65, "magnetic_order": "none"}, "notes_on_the_results": {"notes": ["At Y, P and Te, a coarser mesh of k-points may change the gradient by up to a quarter, or by 0.04 × 10²¹ V/m² where it is small."]}, "run_times": {"this_property": ["r²SCAN single point with electric field gradients, 2 runs (4 atoms): 12 s (4,624 k-points) and 22 s (10,976 k-points) on 16 vCPUs (AMD EPYC)."]}}